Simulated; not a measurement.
{"material": "Ti₅Ge₃ on AlSb(001)", "family": "semiconductors under one contact", "design": {"semiconductor": "AlSb", "face": "(001)", "contact": "Ti5Ge3"}, "name": "Ti₅Ge₃ on AlSb(001)", "semiconductor": "AlSb", "semiconductor_face": "(001)", "contact": "Ti5Ge3", "contact_structure": "Mn₅Si₃ type", "contact_space_group": "P6_3/mcm", "spin": "none, so any magnetic order is left out", "terminating_element": null, "segregated_element": null, "method": "Periodic cells of alternating semiconductor and contact, each with two interfaces and its own orientation of the contact, which takes the strain. The learned potential PET-MAD chose each cell's endings and arrangement. Our DFT code then relaxed all but the semiconductor's middle in r²SCAN (PAW, 480 eV). A barrier joins r²SCAN's Fermi level to the bulk's HSE06 band edges through the electrostatic potential in that middle, with spin–orbit coupling in the valence edge. It and the interface energy are means of the cell's two interfaces. The interface energy is against the bulk semiconductor and the strained contact, whose strain energy is the learned potential's, at the chemical potentials given, which are in the middle of any range that is left free, and against the pure element for any added atoms. That with no reservoir has each cell at the potentials that favour it least, of those that the two crystals allow. A relaxation has settled once its forces are under 0.12 eV/Å and the next step promises under 0.03 eV, or once they are under 0.35 eV/Å and two steps have gained under 0.03 eV.", "check_against_measurements": {"summary": "The calculated electron barriers were compared with 84 published values, for cleanly laid metals and a few silicides on 16 semiconductors, and their difference between two semiconductors under one contact was 0.42 eV off (root mean square), or 0.38 eV without two partly finished cases. Diamond, SiC, GaN and ZnO were then set aside, as their barriers had been 0.6 to 1.2 eV off in separate checks of changing the contact, and on the other eleven it was 0.30 eV off, against 0.58 eV for predicting none, with barriers that were 0.16 eV too low on average, and nearly 0.4 eV on ZnS, ZnTe and CdTe. The difference between two contacts on one III–V crystal was worse than predicting none, and so was that between two nitrides or other such compounds on Si or Ge. On Ge, counting a later comparison, six of the seven contacts that were calculated under 0.35 eV measure 0.49 to 0.60. The ordered alloys, InAs, GaSb, AlSb, AlP, BP, BAs, BeTe, CdSe, the polar faces of CdS, compound contacts on any of these but Si and Ge, hole barriers, interface energies and the effect of changing the face are unchecked.", "properties": {"electron barrier": {"bar": "missed, with an error in a change of 0.42 eV, against a bar of 0.40 and 1.50 for predicting no change, once two partly finished cases are counted", "least_change_taken_as_resolved": "0.45 eV"}}, "failed": {"a barrier's change between two contacts on one III–V crystal": "an error in a change of 0.22 eV, against a bar of 0.40 and 0.17 for predicting no change", "a barrier's change between two nitrides or other such compounds on Si or Ge": "an error in a change of 0.36 eV, against a bar of 0.40 and 0.26 for predicting no change"}}, "notes": ["every interface is clean and at 0 K; the search lets the outer 3 to 4 Å of each crystal mix, which for a reactive metal can take up most or all of the contact, as that may be only 11 Å thick", "the search is short and can miss the lowest arrangement, and the barriers have no image lowering or band bending", "the k-mesh is shifted to leave out the zone's centre, so states at a band's very edge aren't sampled; a negative barrier means that the Fermi level lies in the band, and its size is rough", "VASP supplied the band edges' small steps from the k-mesh to the true extrema, and the spin–orbit shift"], "caution": "Some of these results are doubtful; see the notes after them.", "electron_barrier_eV": 0.88, "hole_barrier_eV": 0.69, "hse06_band_gap_eV": 1.57, "interface_energy_J_per_m2": 1.1, "interface_energy_with_no_reservoir_J_per_m2": 1.56, "values_are": "means over the cells", "cells_without_a_result": 0, "barrier_standard_error_eV": 0.1, "barrier_standard_error_is": "from the 0.14 eV by which such a contact's cells usually scatter", "chemical_potentials_against_the_elements_eV": {"Al": -0.27, "Sb": -0.27, "Ti": -0.61, "Ge": -1.01}, "cells": [{"contact_face": "(10-10)", "contact_strains_percent": [2.3, -4.8], "area_angstrom2": 114.6, "formula": "Al49Ge41Sb48Ti75", "electron_barrier_eV": 0.81, "hole_barrier_eV": 0.77, "interface_energy_J_per_m2": 1.19, "rough_electron_barriers_at_the_semiconductors_upper_and_lower_faces_from_the_field_in_its_middle_eV": [0.87, 0.74], "k_mesh": [4, 2, 1], "largest_force_eV_per_angstrom": 0.098, "relaxation_settled": true, "thickest_mixed_layer_angstrom": 0.0, "contact_atoms": 116, "contact_atoms_over_3.6_angstrom_from_the_semiconductors": 82, "structure_from_the_learned_potential": {"lattice_angstrom": [[8.74, 0.0, 0.0], [0.0, 13.11, 0.0], [-3.133, 6.354, 40.419]], "species": ["Ge", "Ge", "Ge", "Ge", "Ge", "Ge", "Ti", "Ti", "Ti", "Ti", "Ti", "Ti", "Ti", "Ti", "Ti", "Ti", "Ti", "Ti", "Ge", "Ti", "Ge", "Ti", "Ti", "Ti", "Ti", "Ti", "Ge", "Ge", "Ge", "Al", "Al", "Al", "Al", "Al", "Al", "Al", "Sb", "Sb", "Sb", "Sb", "Sb", "Sb", "Al", "Al", "Al", "Al", "Al", "Al", "Sb", "Sb", "Sb", "Sb", "Sb", "Sb", "Al", "Al", "Al", "Al", "Al", "Al", "Sb", "Sb", "Sb", "Sb", "Sb", "Sb", "Al", "Al", "Al", "Al", "Al", "Al", "Sb", "Sb", "Sb", "Sb", "Sb", "Sb", "Al", "Al", "Al", "Al", "Al", "Al", "Sb", "Sb", "Sb", "Sb", "Sb", "Sb", "Al", "Al", "Al", "Al", "Al", "Al", "Sb", "Sb", "Sb", "Sb", "Sb", "Sb", "Al", "Al", "Al", "Al", "Al", "Al", "Sb", "Sb", "Sb", "Sb", "Sb", "Sb", "Al", "Al", "Al", "Al", "Al", "Al", "Sb", "Sb", "Sb", "Sb", "Sb", "Sb", "Ti", "Ti", "Ti", "Ti", "Ti", "Ti", "Ti", "Ti", "Ti", "Ge", "Ge", "Ge", "Ge", "Ti", "Ge", "Ti", "Ge", "Ti", "Ti", "Ti", "Ti", "Ti", "Ti", "Ti", "Ti", "Ti", "Ti", "Ti", "Ti", "Ti", "Ti", "Ti", "Ti", "Ge", "Ge", "Ge", "Ge", "Ge", "Ge", "Ge", "Ge", "Ge", "Ge", "Ge", "Ge", "Ti", "Ti", "Ti", "Ti", "Ti", "Ti", "Ti", "Ti", "Ti", "Ti", "Ti", "Ti", "Ge", "Ge", "Ge", "Ti", "Ti", "Ti", "Ge", "Ge", "Ge", "Ti", "Ti", "Ti", "Ti", "Ti", "Ti", "Ti", "Ti", "Ti", "Ti", "Ti", "Ti", "Ti", "Ti", "Ti", "Ge", "Ge", "Ge", "Ge", "Ge", "Ge"], "cartesian_positions_angstrom": [[1.282, 9.135, -15.464], [7.898, 4.372, -15.472], [4.205, 4.815, -15.466], [2.087, 13.111, -15.398], [4.956, 8.696, -15.44], [7.152, 0.42, -15.352], [0.207, 6.761, -15.1], [7.494, 8.945, -15.075], [1.673, 4.542, -15.011], [4.619, 0.186, -14.944], [6.058, 11.091, -14.938], [3.147, 2.419, -14.884], [6.062, 2.947, -14.564], [3.102, 10.554, -14.546], [6.062, 6.288, -14.556], [3.119, 7.213, -14.509], [0.309, 11.646, -14.389], [0.188, 1.967, -14.368], [1.488, 5.988, -12.963], [2.739, 0.311, -12.896], [7.648, 7.488, -12.944], [7.955, 4.808, -12.934], [1.148, 8.688, -12.908], [6.499, 13.124, -12.855], [4.047, 4.642, -12.92], [5.228, 8.896, -12.885], [7.619, 10.379, -12.796], [4.525, 11.483, -12.739], [4.612, 1.97, -12.734], [1.68, 3.096, -12.522], [0.265, 0.368, -12.193], [7.204, 2.42, -12.088], [1.938, 11.064, -12.006], [5.841, 6.34, -11.671], [3.222, 7.039, -11.542], [6.138, 10.904, -10.894], [2.514, 4.517, -10.223], [2.165, 0.032, -10.122], [6.864, 4.314, -10.139], [2.001, 8.989, -10.111], [6.57, 0.213, -9.955], [6.204, 8.481, -9.864], [0.279, 4.441, -8.582], [4.578, 4.276, -8.57], [8.587, 8.735, -8.532], [0.04, 13.13, -8.477], [4.33, 0.013, -8.495], [4.085, 8.729, -8.352], [4.378, 2.174, -6.949], [4.34, 6.461, -6.961], [4.346, 10.953, -6.93], [0.049, 2.25, -6.992], [0.022, 6.57, -6.983], [-0.017, 10.919, -6.973], [6.555, 10.925, -5.408], [6.555, 2.185, -5.408], [6.555, 6.555, -5.408], [2.185, 10.925, -5.408], [2.185, 2.185, -5.408], [2.185, 6.555, -5.408], [6.555, 0.0, -3.863], [6.555, 4.37, -3.863], [6.555, 8.74, -3.863], [2.185, 0.0, -3.863], [2.185, 4.37, -3.863], [2.185, 8.74, -3.863], [0.0, 8.74, -2.318], [0.0, 13.11, -2.318], [0.0, 4.37, -2.318], [4.37, 8.74, -2.318], [4.37, 13.11, -2.318], [4.37, 4.37, -2.318], [0.0, 10.925, -0.772], [0.0, 2.185, -0.772], [0.0, 6.555, -0.772], [4.37, 10.925, -0.772], [4.37, 2.185, -0.772], [4.37, 6.555, -0.772], [2.185, 6.555, 0.772], [2.185, 10.925, 0.772], [2.185, 2.185, 0.772], [6.555, 6.555, 0.772], [6.555, 10.925, 0.772], [6.555, 2.185, 0.772], [2.185, 8.74, 2.318], [2.185, 0.0, 2.318], [2.185, 4.37, 2.318], [6.555, 8.74, 2.318], [6.555, 0.0, 2.318], [6.555, 4.37, 2.318], [4.37, 4.37, 3.863], [4.37, 8.74, 3.863], [4.37, 13.11, 3.863], [0.0, 4.37, 3.863], [0.0, 8.74, 3.863], [0.0, 13.11, 3.863], [4.37, 6.555, 5.408], [4.37, 10.925, 5.408], [4.37, 2.185, 5.408], [0.0, 6.555, 5.408], [0.0, 10.925, 5.408], [0.0, 2.185, 5.408], [6.576, 2.156, 6.978], [6.561, 6.548, 6.92], [6.549, 10.939, 6.953], [2.162, 2.208, 6.978], [2.189, 6.538, 6.952], [2.178, 10.933, 6.921], [6.61, 4.391, 8.456], [6.643, 8.731, 8.453], [2.132, 13.087, 8.46], [2.097, 8.746, 8.45], [2.216, 4.411, 8.579], [6.526, 13.064, 8.582], [4.367, 8.742, 9.792], [4.269, 0.792, 9.879], [4.473, 3.588, 9.885], [-0.01, 4.384, 10.16], [8.75, 13.091, 10.163], [8.741, 8.739, 10.171], [7.005, 2.426, 11.496], [1.739, 1.946, 11.5], [5.022, 10.631, 11.526], [3.711, 6.852, 11.531], [7.942, 6.588, 11.704], [0.807, 10.884, 11.702], [6.087, 13.03, 11.971], [2.655, 4.451, 11.98], [4.372, 2.186, 12.116], [3.051, 12.585, 12.394], [5.689, 4.9, 12.4], [5.732, 8.137, 12.903], [0.063, 0.439, 12.897], [8.678, 3.926, 12.903], [3.01, 9.343, 12.916], [4.255, 3.782, 14.204], [4.49, 0.585, 14.2], [1.324, 8.088, 14.351], [7.414, 9.381, 14.349], [6.692, 2.175, 14.307], [7.137, 12.38, 14.31], [2.052, 2.195, 14.307], [1.606, 5.095, 14.318], [3.8, 6.575, 14.346], [4.947, 10.899, 14.343], [7.886, 6.56, 14.442], [0.848, 10.906, 14.437], [5.833, 8.255, 16.017], [8.776, 3.907, 15.984], [2.9, 12.609, 15.914], [5.842, 4.862, 15.929], [8.711, 0.465, 15.975], [2.908, 9.214, 16.021], [2.935, 4.356, 16.48], [5.813, 0.01, 16.468], [8.74, 8.737, 16.545], [1.47, 6.558, 16.545], [4.375, 2.186, 16.428], [7.272, 10.914, 16.54], [4.007, 6.766, 16.929], [6.91, 2.427, 16.885], [1.08, 11.152, 16.952], [7.663, 6.322, 16.96], [1.839, 1.939, 16.884], [4.737, 10.703, 16.924], [6.902, 8.961, 18.401], [1.094, 4.595, 18.372], [3.983, 0.235, 18.316], [4.766, 4.128, 18.341], [7.653, 12.882, 18.355], [1.833, 8.506, 18.401], [4.369, 8.728, 18.76], [7.293, 4.365, 18.755], [1.456, 0.007, 18.747], [5.824, 6.542, 18.821], [8.742, 2.184, 18.768], [2.92, 10.929, 18.805], [2.933, 6.053, 19.308], [5.836, 1.696, 19.258], [-0.006, 10.44, 19.304], [8.739, 7.035, 19.325], [2.92, 2.669, 19.256], [5.818, 11.419, 19.297], [7.19, 5.869, 20.982], [1.378, 1.528, 20.938], [4.284, 10.228, 20.959], [6.692, 8.715, 20.999], [0.877, 4.364, 20.97], [3.774, 13.098, 20.907], [4.461, 7.222, 20.988], [7.376, 2.868, 20.944], [1.539, 11.602, 20.95], [4.959, 4.375, 20.962], [7.886, 0.03, 20.935], [2.048, 8.744, 20.987], [8.734, 10.417, 22.608], [2.928, 6.078, 22.676], [5.826, 1.699, 22.587], [8.744, 7.027, 22.641], [2.918, 2.7, 22.619], [5.84, 11.411, 22.588], [5.837, 6.557, 23.174], [8.744, 2.188, 23.102], [2.908, 10.92, 23.101], [4.371, 8.734, 23.194], [7.292, 4.368, 23.186], [1.46, 0.008, 23.13], [6.917, 8.949, 23.603], [1.089, 4.601, 23.572], [3.987, 0.231, 23.484], [1.82, 8.504, 23.575], [4.76, 4.161, 23.582], [7.675, 12.869, 23.518]]}, "structure_relaxed_in_r2scan": {"lattice_angstrom": [[8.74, 0.0, 0.0], [0.0, 13.11, 0.0], [-3.13, 6.338, 40.409]], "species": ["Ge", "Ge", "Ge", "Ge", "Ge", "Ge", "Ti", "Ti", "Ti", "Ti", "Ti", "Ti", "Ti", "Ti", "Ti", "Ti", "Ti", "Ti", "Ge", "Ti", "Ge", "Ti", "Ti", "Ti", "Ti", "Ti", "Ge", "Ge", "Ge", "Al", "Al", "Al", "Al", "Al", "Al", "Al", "Sb", "Sb", "Sb", "Sb", "Sb", "Sb", "Al", "Al", "Al", "Al", "Al", "Al", "Sb", "Sb", "Sb", "Sb", "Sb", "Sb", "Al", "Al", "Al", "Al", "Al", "Al", "Sb", "Sb", "Sb", "Sb", "Sb", "Sb", "Al", "Al", "Al", "Al", "Al", "Al", "Sb", "Sb", "Sb", "Sb", "Sb", "Sb", "Al", "Al", "Al", "Al", "Al", "Al", "Sb", "Sb", "Sb", "Sb", "Sb", "Sb", "Al", "Al", "Al", "Al", "Al", "Al", "Sb", "Sb", "Sb", "Sb", "Sb", "Sb", "Al", "Al", "Al", "Al", "Al", "Al", "Sb", "Sb", "Sb", "Sb", "Sb", "Sb", "Al", "Al", "Al", "Al", "Al", "Al", "Sb", "Sb", "Sb", "Sb", "Sb", "Sb", "Ti", "Ti", "Ti", "Ti", "Ti", "Ti", "Ti", "Ti", "Ti", "Ge", "Ge", "Ge", "Ge", "Ti", "Ge", "Ti", "Ge", "Ti", "Ti", "Ti", "Ti", "Ti", "Ti", "Ti", "Ti", "Ti", "Ti", "Ti", "Ti", "Ti", "Ti", "Ti", "Ti", "Ge", "Ge", "Ge", "Ge", "Ge", "Ge", "Ge", "Ge", "Ge", "Ge", "Ge", "Ge", "Ti", "Ti", "Ti", "Ti", "Ti", "Ti", "Ti", "Ti", "Ti", "Ti", "Ti", "Ti", "Ge", "Ge", "Ge", "Ti", "Ti", "Ti", "Ge", "Ge", "Ge", "Ti", "Ti", "Ti", "Ti", "Ti", "Ti", "Ti", "Ti", "Ti", "Ti", "Ti", "Ti", "Ti", "Ti", "Ti", "Ge", "Ge", "Ge", "Ge", "Ge", "Ge"], "cartesian_positions_angstrom": [[1.275, 9.162, -15.468], [7.901, 4.382, -15.471], [4.207, 4.832, -15.478], [2.066, 13.122, -15.398], [4.949, 8.716, -15.46], [7.155, 0.433, -15.345], [0.214, 6.777, -15.081], [7.483, 8.942, -15.084], [1.685, 4.572, -15.015], [4.611, 0.207, -14.941], [6.06, 11.098, -14.922], [3.131, 2.436, -14.878], [6.051, 2.978, -14.559], [3.101, 10.582, -14.559], [6.043, 6.32, -14.554], [3.135, 7.208, -14.512], [0.293, 11.632, -14.399], [0.157, 2.005, -14.366], [1.474, 5.965, -12.909], [2.724, 0.326, -12.93], [7.663, 7.52, -12.903], [7.928, 4.823, -12.941], [1.188, 8.671, -12.927], [6.485, 13.141, -12.86], [4.064, 4.696, -12.934], [5.181, 8.901, -12.902], [7.636, 10.311, -12.786], [4.501, 11.496, -12.727], [4.594, 1.991, -12.73], [1.673, 3.166, -12.557], [0.244, 0.372, -12.194], [7.195, 2.437, -12.113], [1.911, 11.073, -12.024], [5.853, 6.356, -11.642], [3.24, 7.045, -11.564], [6.1, 10.838, -10.941], [2.488, 4.491, -10.233], [2.199, 0.071, -10.132], [6.865, 4.307, -10.129], [2.01, 8.975, -10.1], [6.601, 0.138, -9.966], [6.209, 8.442, -9.834], [0.287, 4.445, -8.587], [4.568, 4.264, -8.595], [8.592, 8.722, -8.54], [0.07, 13.109, -8.491], [4.356, -0.006, -8.506], [4.082, 8.723, -8.35], [4.385, 2.164, -6.953], [4.342, 6.453, -6.961], [4.348, 10.944, -6.923], [0.05, 2.236, -6.999], [0.019, 6.566, -6.968], [-0.015, 10.91, -6.969], [6.555, 10.925, -5.408], [6.555, 2.185, -5.408], [6.555, 6.555, -5.408], [2.185, 10.925, -5.408], [2.185, 2.185, -5.408], [2.185, 6.555, -5.408], [6.555, 0.0, -3.863], [6.555, 4.37, -3.863], [6.555, 8.74, -3.863], [2.185, 0.0, -3.863], [2.185, 4.37, -3.863], [2.185, 8.74, -3.863], [0.0, 8.74, -2.318], [0.0, 13.11, -2.318], [0.0, 4.37, -2.318], [4.37, 8.74, -2.318], [4.37, 13.11, -2.318], [4.37, 4.37, -2.318], [0.0, 10.925, -0.772], [0.0, 2.185, -0.772], [0.0, 6.555, -0.772], [4.37, 10.925, -0.772], [4.37, 2.185, -0.772], [4.37, 6.555, -0.772], [2.185, 6.555, 0.772], [2.185, 10.925, 0.772], [2.185, 2.185, 0.772], [6.555, 6.555, 0.772], [6.555, 10.925, 0.772], [6.555, 2.185, 0.772], [2.185, 8.74, 2.318], [2.185, 0.0, 2.318], [2.185, 4.37, 2.318], [6.555, 8.74, 2.318], [6.555, 0.0, 2.318], [6.555, 4.37, 2.318], [4.37, 4.37, 3.863], [4.37, 8.74, 3.863], [4.37, 13.11, 3.863], [0.0, 4.37, 3.863], [0.0, 8.74, 3.863], [0.0, 13.11, 3.863], [4.37, 6.555, 5.408], [4.37, 10.925, 5.408], [4.37, 2.185, 5.408], [0.0, 6.555, 5.408], [0.0, 10.925, 5.408], [0.0, 2.185, 5.408], [6.573, 2.174, 6.982], [6.563, 6.557, 6.926], [6.55, 10.941, 6.963], [2.168, 2.196, 6.982], [2.191, 6.539, 6.962], [2.178, 10.923, 6.927], [6.624, 4.405, 8.474], [6.635, 8.741, 8.469], [2.121, 13.075, 8.473], [2.108, 8.738, 8.469], [2.208, 4.404, 8.579], [6.536, 13.078, 8.58], [4.372, 8.74, 9.866], [4.275, 0.76, 9.902], [4.469, 3.615, 9.902], [-0.006, 4.394, 10.198], [8.754, 13.086, 10.197], [8.743, 8.738, 10.181], [6.984, 2.454, 11.543], [1.757, 1.922, 11.538], [5.002, 10.663, 11.56], [3.73, 6.824, 11.564], [7.957, 6.591, 11.732], [0.785, 10.888, 11.727], [6.181, 13.027, 11.911], [2.568, 4.456, 11.921], [4.371, 2.187, 12.084], [3.003, 12.558, 12.404], [5.734, 4.927, 12.406], [5.654, 8.142, 13.044], [0.061, 0.475, 12.919], [8.686, 3.896, 12.92], [3.089, 9.346, 13.065], [4.255, 3.791, 14.181], [4.49, 0.581, 14.176], [1.318, 8.066, 14.349], [7.422, 9.405, 14.347], [6.652, 2.198, 14.321], [7.152, 12.408, 14.319], [2.092, 2.174, 14.318], [1.593, 5.072, 14.326], [3.757, 6.52, 14.348], [4.995, 10.962, 14.341], [7.887, 6.584, 14.447], [0.849, 10.888, 14.439], [5.823, 8.267, 16.024], [8.765, 3.886, 16.001], [2.893, 12.6, 15.89], [5.85, 4.874, 15.903], [8.722, 0.484, 15.992], [2.912, 9.204, 16.034], [2.938, 4.36, 16.469], [5.804, 0.007, 16.458], [8.738, 8.738, 16.551], [1.467, 6.549, 16.55], [4.373, 2.187, 16.406], [7.274, 10.926, 16.542], [4.007, 6.758, 16.919], [6.903, 2.421, 16.883], [1.081, 11.153, 16.943], [7.659, 6.325, 16.952], [1.841, 1.947, 16.879], [4.736, 10.713, 16.911], [6.9, 8.964, 18.406], [1.096, 4.593, 18.377], [3.975, 0.239, 18.313], [4.772, 4.131, 18.337], [7.646, 12.889, 18.357], [1.833, 8.508, 18.407], [4.368, 8.73, 18.746], [7.294, 4.37, 18.743], [1.45, 0.003, 18.729], [5.824, 6.547, 18.814], [8.742, 2.186, 18.762], [2.919, 10.927, 18.798], [2.937, 6.048, 19.289], [5.835, 1.685, 19.24], [-0.001, 10.44, 19.279], [8.731, 7.042, 19.301], [2.912, 2.679, 19.228], [5.806, 11.429, 19.273], [7.2, 5.875, 20.972], [1.39, 1.529, 20.926], [4.3, 10.226, 20.951], [6.68, 8.723, 20.995], [0.867, 4.369, 20.967], [3.757, 13.093, 20.9], [4.451, 7.224, 20.978], [7.362, 2.87, 20.931], [1.526, 11.601, 20.941], [4.972, 4.376, 20.954], [7.897, 0.021, 20.927], [2.056, 8.742, 20.985], [8.742, 10.395, 22.612], [2.932, 6.071, 22.678], [5.826, 1.692, 22.584], [8.74, 7.031, 22.647], [2.916, 2.705, 22.608], [5.837, 11.416, 22.594], [5.831, 6.554, 23.156], [8.74, 2.186, 23.084], [2.91, 10.919, 23.083], [4.369, 8.732, 23.196], [7.293, 4.366, 23.174], [1.462, 0.01, 23.117], [6.914, 8.942, 23.591], [1.09, 4.603, 23.563], [3.994, 0.214, 23.471], [1.823, 8.502, 23.565], [4.759, 4.158, 23.569], [7.677, 12.875, 23.502]]}}, {"contact_face": "(11-21)", "contact_strains_percent": [-3.8, -5.5], "area_angstrom2": 76.4, "formula": "Al32Ge24Sb36Ti48", "electron_barrier_eV": 0.96, "hole_barrier_eV": 0.61, "interface_energy_J_per_m2": 1.0, "rough_electron_barriers_at_the_semiconductors_upper_and_lower_faces_from_the_field_in_its_middle_eV": [1.03, 0.9], "k_mesh": [4, 4, 1], "largest_force_eV_per_angstrom": 0.06, "relaxation_settled": true, "thickest_mixed_layer_angstrom": 0.0, "contact_atoms": 72, "contact_atoms_over_3.6_angstrom_from_the_semiconductors": 47, "structure_from_the_learned_potential": {"lattice_angstrom": [[8.74, 0.0, 0.0], [0.0, 8.74, 0.0], [1.058, -3.494, 40.468]], "species": ["Ti", "Ti", "Ti", "Ti", "Ti", "Ti", "Ti", "Ge", "Ge", "Ge", "Ti", "Ti", "Ge", "Ge", "Ge", "Ti", "Ti", "Ti", "Ti", "Ti", "Ti", "Ti", "Ti", "Sb", "Sb", "Sb", "Al", "Sb", "Al", "Al", "Al", "Sb", "Sb", "Sb", "Sb", "Al", "Al", "Al", "Al", "Sb", "Sb", "Sb", "Sb", "Al", "Al", "Al", "Al", "Sb", "Sb", "Sb", "Sb", "Al", "Al", "Al", "Al", "Sb", "Sb", "Sb", "Sb", "Al", "Al", "Al", "Al", "Sb", "Sb", "Sb", "Sb", "Al", "Al", "Al", "Al", "Sb", "Sb", "Sb", "Sb", "Al", "Al", "Al", "Al", "Sb", "Sb", "Sb", "Sb", "Al", "Al", "Al", "Al", "Sb", "Sb", "Sb", "Sb", "Ti", "Ti", "Ti", "Ti", "Ti", "Ti", "Ti", "Ti", "Ge", "Ge", "Ge", "Ti", "Ti", "Ge", "Ge", "Ge", "Ti", "Ti", "Ti", "Ti", "Ti", "Ti", "Ti", "Ti", "Ge", "Ge", "Ge", "Ti", "Ti", "Ge", "Ge", "Ge", "Ti", "Ti", "Ti", "Ti", "Ti", "Ti", "Ti", "Ti", "Ge", "Ge", "Ge", "Ti", "Ti", "Ge", "Ge", "Ge", "Ti"], "cartesian_positions_angstrom": [[0.852, 5.336, -17.856], [7.528, 7.386, -17.854], [4.631, 8.187, -17.806], [1.649, 2.451, -17.795], [7.534, 3.247, -17.767], [5.437, 5.308, -17.746], [4.621, 2.438, -17.148], [6.525, 0.84, -16.74], [3.033, 4.348, -16.674], [2.799, 0.599, -16.332], [0.276, 1.037, -16.157], [3.205, 6.823, -16.105], [0.637, 7.178, -16.072], [5.731, 6.925, -15.777], [0.377, 3.56, -15.748], [7.547, 5.369, -15.217], [6.653, 2.555, -14.872], [4.732, 4.532, -14.755], [2.564, 2.537, -14.75], [4.73, 0.376, -14.72], [7.567, 8.314, -14.589], [1.718, 5.416, -14.44], [1.797, 8.384, -13.96], [0.049, 1.714, -13.236], [4.008, 6.737, -13.191], [4.486, 2.321, -12.716], [6.844, 4.153, -12.692], [8.272, 6.472, -12.601], [6.209, 0.106, -12.404], [2.082, 3.614, -12.362], [1.938, 6.602, -11.353], [2.15, 0.299, -10.275], [6.636, 3.649, -10.007], [2.188, 4.398, -9.874], [6.542, 0.696, -9.844], [4.231, 0.056, -8.581], [0.109, 0.039, -8.582], [4.46, 4.296, -8.5], [8.715, 4.285, -8.422], [4.409, 6.569, -7.04], [4.339, 2.158, -6.912], [-0.029, 6.571, -7.014], [0.026, 2.123, -6.888], [6.555, 2.185, -5.408], [6.555, 6.555, -5.408], [2.185, 2.185, -5.408], [2.185, 6.555, -5.408], [6.555, 4.37, -3.863], [6.555, 0.0, -3.863], [2.185, 4.37, -3.863], [2.185, 0.0, -3.863], [0.0, 0.0, -2.318], [0.0, 4.37, -2.318], [4.37, 0.0, -2.318], [4.37, 4.37, -2.318], [0.0, 2.185, -0.772], [0.0, 6.555, -0.772], [4.37, 2.185, -0.772], [4.37, 6.555, -0.772], [2.185, 6.555, 0.772], [2.185, 2.185, 0.772], [6.555, 6.555, 0.772], [6.555, 2.185, 0.772], [2.185, 0.0, 2.318], [2.185, 4.37, 2.318], [6.555, 0.0, 2.318], [6.555, 4.37, 2.318], [4.37, 4.37, 3.863], [4.37, 0.0, 3.863], [0.0, 4.37, 3.863], [0.0, 0.0, 3.863], [4.37, 6.555, 5.408], [4.37, 2.185, 5.408], [0.0, 6.555, 5.408], [0.0, 2.185, 5.408], [6.56, 2.109, 6.951], [6.553, 6.63, 6.963], [2.18, 2.197, 6.942], [2.171, 6.513, 6.962], [6.955, 0.017, 8.499], [2.295, -0.004, 8.437], [6.578, 4.365, 8.442], [2.141, 4.34, 8.577], [4.639, 0.13, 9.699], [4.428, 4.447, 9.984], [8.655, 4.102, 10.112], [1.519, 0.012, 10.951], [8.138, 1.691, 11.246], [4.621, 6.761, 11.373], [4.097, 2.258, 11.63], [0.425, 6.226, 11.773], [2.54, 4.523, 12.501], [5.51, 4.536, 12.938], [2.564, 7.513, 13.101], [1.69, 1.578, 13.199], [8.366, 3.717, 13.212], [8.279, 8.362, 13.341], [6.288, 1.572, 13.349], [5.515, 7.51, 13.982], [7.323, 5.878, 14.261], [3.895, 0.59, 14.302], [3.702, 5.667, 14.592], [4.049, 3.106, 14.618], [1.11, 6.024, 14.68], [1.523, 3.497, 14.83], [6.527, 3.289, 15.202], [1.252, 8.518, 15.236], [8.41, 1.68, 15.652], [7.611, 7.496, 16.277], [5.522, 0.874, 16.282], [8.426, 4.643, 16.326], [2.649, 1.676, 16.331], [3.45, 7.518, 16.372], [5.523, 5.443, 16.39], [2.669, 4.657, 16.971], [4.529, 3.076, 17.4], [1.086, 6.518, 17.41], [0.842, 2.832, 17.8], [1.187, 0.28, 17.918], [7.029, 3.178, 17.911], [7.379, 0.627, 18.017], [7.134, 5.678, 18.394], [3.688, 0.381, 18.396], [5.553, 7.541, 18.846], [4.764, 4.652, 19.461], [2.665, 6.754, 19.46], [5.554, 1.8, 19.496], [8.551, 7.547, 19.496], [2.707, 2.597, 19.529], [0.607, 4.692, 19.531], [8.554, 1.8, 20.161], [1.682, 0.228, 20.593], [6.976, 3.664, 20.594], [6.729, 8.717, 20.966], [7.074, 6.165, 21.066], [4.181, 0.33, 21.086], [4.52, 6.513, 21.193], [4.286, 2.826, 21.591], [0.838, 6.275, 21.582], [2.697, 4.685, 22.01]]}, "structure_relaxed_in_r2scan": {"lattice_angstrom": [[8.74, 0.0, 0.0], [0.0, 8.74, 0.0], [1.079, -3.475, 40.448]], "species": ["Ti", "Ti", "Ti", "Ti", "Ti", "Ti", "Ti", "Ge", "Ge", "Ge", "Ti", "Ti", "Ge", "Ge", "Ge", "Ti", "Ti", "Ti", "Ti", "Ti", "Ti", "Ti", "Ti", "Sb", "Sb", "Sb", "Al", "Sb", "Al", "Al", "Al", "Sb", "Sb", "Sb", "Sb", "Al", "Al", "Al", "Al", "Sb", "Sb", "Sb", "Sb", "Al", "Al", "Al", "Al", "Sb", "Sb", "Sb", "Sb", "Al", "Al", "Al", "Al", "Sb", "Sb", "Sb", "Sb", "Al", "Al", "Al", "Al", "Sb", "Sb", "Sb", "Sb", "Al", "Al", "Al", "Al", "Sb", "Sb", "Sb", "Sb", "Al", "Al", "Al", "Al", "Sb", "Sb", "Sb", "Sb", "Al", "Al", "Al", "Al", "Sb", "Sb", "Sb", "Sb", "Ti", "Ti", "Ti", "Ti", "Ti", "Ti", "Ti", "Ti", "Ge", "Ge", "Ge", "Ti", "Ti", "Ge", "Ge", "Ge", "Ti", "Ti", "Ti", "Ti", "Ti", "Ti", "Ti", "Ti", "Ge", "Ge", "Ge", "Ti", "Ti", "Ge", "Ge", "Ge", "Ti", "Ti", "Ti", "Ti", "Ti", "Ti", "Ti", "Ti", "Ge", "Ge", "Ge", "Ti", "Ti", "Ge", "Ge", "Ge", "Ti"], "cartesian_positions_angstrom": [[0.853, 5.325, -17.85], [7.523, 7.393, -17.851], [4.621, 8.183, -17.779], [1.645, 2.436, -17.778], [7.505, 3.234, -17.773], [5.41, 5.3, -17.76], [4.602, 2.419, -17.141], [6.526, 0.854, -16.728], [3.039, 4.34, -16.678], [2.791, 0.587, -16.335], [0.268, 1.011, -16.153], [3.189, 6.803, -16.097], [0.627, 7.161, -16.093], [5.728, 6.897, -15.781], [0.35, 3.54, -15.761], [7.579, 5.384, -15.181], [6.675, 2.541, -14.841], [4.744, 4.505, -14.782], [2.578, 2.531, -14.765], [4.716, 0.382, -14.73], [7.56, 8.265, -14.608], [1.677, 5.383, -14.453], [1.807, 8.354, -13.962], [0.089, 1.673, -13.252], [4.019, 6.711, -13.212], [4.479, 2.33, -12.715], [6.789, 4.188, -12.704], [8.28, 6.507, -12.543], [6.227, 0.185, -12.441], [2.082, 3.62, -12.381], [1.957, 6.636, -11.352], [2.161, 0.328, -10.27], [6.628, 3.658, -10.007], [2.19, 4.413, -9.901], [6.563, 0.719, -9.858], [4.238, 0.065, -8.583], [0.127, 0.048, -8.577], [4.452, 4.306, -8.493], [8.718, 4.302, -8.43], [4.404, 6.576, -7.03], [4.341, 2.163, -6.912], [-0.028, 6.579, -7.008], [0.029, 2.139, -6.894], [6.555, 2.185, -5.408], [6.555, 6.555, -5.408], [2.185, 2.185, -5.408], [2.185, 6.555, -5.408], [6.555, 4.37, -3.863], [6.555, 0.0, -3.863], [2.185, 4.37, -3.863], [2.185, 0.0, -3.863], [0.0, 0.0, -2.318], [0.0, 4.37, -2.318], [4.37, 0.0, -2.318], [4.37, 4.37, -2.318], [0.0, 2.185, -0.772], [0.0, 6.555, -0.772], [4.37, 2.185, -0.772], [4.37, 6.555, -0.772], [2.185, 6.555, 0.772], [2.185, 2.185, 0.772], [6.555, 6.555, 0.772], [6.555, 2.185, 0.772], [2.185, 0.0, 2.318], [2.185, 4.37, 2.318], [6.555, 0.0, 2.318], [6.555, 4.37, 2.318], [4.37, 4.37, 3.863], [4.37, 0.0, 3.863], [0.0, 4.37, 3.863], [0.0, 0.0, 3.863], [4.37, 6.555, 5.408], [4.37, 2.185, 5.408], [0.0, 6.555, 5.408], [0.0, 2.185, 5.408], [6.561, 2.095, 6.953], [6.543, 6.618, 6.959], [2.181, 2.202, 6.951], [2.179, 6.53, 6.969], [6.982, -0.013, 8.488], [2.29, 0.01, 8.473], [6.594, 4.353, 8.452], [2.157, 4.351, 8.574], [4.671, 0.129, 9.7], [4.434, 4.43, 10.002], [8.692, 4.073, 10.126], [1.456, 0.005, 10.977], [8.076, 1.711, 11.241], [4.612, 6.751, 11.373], [4.086, 2.247, 11.662], [0.408, 6.197, 11.819], [2.497, 4.484, 12.526], [5.545, 4.566, 12.964], [2.588, 7.526, 13.126], [1.668, 1.593, 13.209], [8.362, 3.683, 13.278], [8.262, 8.388, 13.327], [6.28, 1.574, 13.358], [5.512, 7.494, 13.946], [7.338, 5.901, 14.31], [3.921, 0.592, 14.327], [3.709, 5.674, 14.608], [4.039, 3.124, 14.635], [1.134, 6.014, 14.682], [1.52, 3.488, 14.868], [6.514, 3.279, 15.219], [1.231, 8.512, 15.234], [8.411, 1.685, 15.658], [7.626, 7.526, 16.291], [5.529, 0.901, 16.314], [8.433, 4.641, 16.32], [2.652, 1.676, 16.323], [3.43, 7.524, 16.37], [5.521, 5.438, 16.394], [2.668, 4.664, 16.962], [4.526, 3.092, 17.416], [1.093, 6.525, 17.419], [0.85, 2.842, 17.809], [1.186, 0.288, 17.917], [7.03, 3.185, 17.912], [7.381, 0.634, 18.022], [7.134, 5.688, 18.383], [3.69, 0.382, 18.383], [5.57, 7.565, 18.826], [4.779, 4.664, 19.457], [2.674, 6.77, 19.454], [5.561, 1.805, 19.489], [8.554, 7.557, 19.49], [2.707, 2.592, 19.529], [0.603, 4.701, 19.524], [8.545, 1.797, 20.16], [1.685, 0.24, 20.598], [6.986, 3.673, 20.599], [6.732, 8.724, 20.958], [7.079, 6.176, 21.063], [4.186, 0.337, 21.073], [4.524, 6.517, 21.178], [4.286, 2.839, 21.569], [0.847, 6.28, 21.561], [2.711, 4.704, 21.997]]}}], "notes_on_the_results": {"notes": ["in cell 2 the two interfaces together are rich in the semiconductor's anions, as the search could choose among a face's endings and add atoms; a real contact with fewer to draw on could have another barrier", "the search could add or remove atoms at the chemical potentials given, as if from a reservoir, and the interface energy includes what that gained; had the two crystals been their only source, with pure elements left over, the same cells would give 1.56 J/m², or less if those elements reacted in turn"]}, "run_times": ["structure search with the learned potential PET-MAD, 2 runs (140 to 213 atoms): 741 to 1,282 s each on 16 vCPUs (AMD EPYC).", "r²SCAN relaxation in our DFT code (213 atoms): 154 s on 60 vCPUs (AMD EPYC).", "r²SCAN single point in our DFT code (213 atoms): 744 s on 60 vCPUs (Intel Xeon).", "r²SCAN relaxation in our DFT code (140 atoms): 180 s on 16 vCPUs (AMD EPYC).", "r²SCAN single point in our DFT code (140 atoms): 245 s on 16 vCPUs (AMD EPYC)."]}